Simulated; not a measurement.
{"formula": "Ti5Pd4In", "space_group": "Pmmm", "property": "electric field gradients and quadrupole couplings", "method": {"name": "r²SCAN", "program": "our DFT code", "known_error": "In our tests on 74 crystals, none a known magnet or with a U, 83 quadrupole couplings lay typically 10% from the measured ones, but small ones can be far off, and in four salts with nearly degenerate d orbitals Fe's Mössbauer splittings were mostly 1.6 to 3 times too large."}, "notes": ["The gradients are for atoms at rest. Vzz is the tensor's principal value of largest size. A coupling is the size of eQVzz/h, for the isotope's tabulated quadrupole moment Q (Stone, IAEA, INDC(NDS)-0833, 2021). A site's number counts its element's sites in the structure's order.", "Spin–orbit coupling is left out, which can move the gradients at and beside In. In our tests it moved some heavy elements' by next to nothing, and Bi's in Bi₂Se₃ by over half.", "The gradients are those of the magnetic state, whose order, uneven filling of the orbitals or slight distortion can give a site a gradient or an asymmetry that the structure's symmetry forbids. Where it makes a site's atoms differ, the largest is given. An NQR line leaves out the hyperfine field of that order, which would split it.", "The remaining notes are on the crystal's structure and ground state.", "r²SCAN can give a metal moments that are too large, or that the real one lacks, and can choose the wrong order."], "caution": "Some of these results are doubtful; see the notes after them.", "structure": {"cell": {"a": 2.875, "b": 3.903, "c": 14.407}, "sites": [["Ti", "1a", 0, 0, 0], ["Ti", "2q", 0, 0, 0.1954], ["Ti", "2q", 0, 0, 0.3873], ["Pd", "2t", 0.5, 0.5, 0.0973], ["Pd", "2t", 0.5, 0.5, 0.2935], ["In", "1h", 0.5, 0.5, 0.5]], "relaxed_in": "r²SCAN", "starting_structure": "a calculated one from the Alexandria database"}, "values": {"sites": {"Ti1": {"Vzz_1e21_V_per_m2": -0.56, "asymmetry": 0.59, "isotope": "49Ti", "quadrupole_coupling_size_MHz": 3.32, "highest_NQR_line_MHz": 0.684}, "Ti2": {"Vzz_1e21_V_per_m2": 1.09, "asymmetry": 0.51, "isotope": "49Ti", "quadrupole_coupling_size_MHz": 6.51, "highest_NQR_line_MHz": 1.36}, "Ti3": {"Vzz_1e21_V_per_m2": 1.7, "asymmetry": 0.78, "isotope": "49Ti", "quadrupole_coupling_size_MHz": 10.2, "highest_NQR_line_MHz": 2.04}, "Pd1": {"Vzz_1e21_V_per_m2": 0.97, "asymmetry": 0.9, "isotope": "105Pd", "quadrupole_coupling_size_MHz": 15.5, "highest_NQR_line_MHz": 4.17}, "Pd2": {"Vzz_1e21_V_per_m2": -1.52, "asymmetry": 0.41, "isotope": "105Pd", "quadrupole_coupling_size_MHz": 24.2, "highest_NQR_line_MHz": 7.04}, "In": {"Vzz_1e21_V_per_m2": -8.71, "asymmetry": 0.11, "Vzz_axis": "along b", "isotope": "115In", "quadrupole_coupling_size_MHz": 163, "highest_NQR_line_MHz": 27.1}}}, "ground_state": {"method": "r²SCAN", "program": "our DFT code", "energy_above_hull_meV_per_atom": 52, "magnetic_order": "antiferromagnetic", "kind_of_order_is_decided_in_this_method": false}, "notes_on_the_results": {"notes": ["By Löwdin's projections, In's p orbital along the axis of Vzz holds 0.99 electrons, and the two across it 0.86 each on average. These counts move charge from anions to cations, so they compare only between sites with like neighbours, and to about 0.03 electron. In our tests an imbalance of under 0.2 electron followed the gradient poorly.", "The gradient at Pd1 and Pd2 is what is left of large parts that cancel. In our repeats of gradients over 0.3 × 10²¹ V/m² that passed our other checks, our DFT code's and VASP's sizes differed by over a quarter at 3 of 36 sites of Pd and 12 of 55 of Pt.", "At Ti1, Ti2, Ti3, Pd1 and Pd2, a coarser mesh of k-points may change the gradient by up to a quarter, or by 0.04 × 10²¹ V/m² where it is small.", "Where the asymmetry is near 1, Vzz's sign and axis say little.", "The remaining notes are on the crystal's structure and ground state.", "The magnetic order is undecided, since the lowest states are too close to rank with confidence."]}, "run_times": {"this_property": ["Our DFT code, r²SCAN single point with electric field gradients, 2 runs (20 atoms, spin-polarised): 37 s (280 k-points) and 57 s (594 k-points) on 16 vCPUs (AMD EPYC).", "Our DFT code, r²SCAN single point (20 atoms, 280 k-points, spin-polarised): 43 s on 16 vCPUs (AMD EPYC).", "Together these used 37 vCPU-minutes."]}}